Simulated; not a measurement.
{"formula": "(H3O)Ga(H5O2)F5·2H2O", "space_group": "Pc", "property": "relaxed structure and formation energy", "method": {"name": "r²SCAN+rVV10", "program": "dft", "known_error": "On molecular and organic crystals with hydrogen in our tests, none with a Hubbard U, it put 14 formation energies 0.1 eV per atom below their measured enthalpies, and made volumes 5% too small, on average. Its competing phases and elements may have used any of our builds. Put on one zero, their energies agreed within 0.13 meV per atom in nine of ten, but about one magnetic run in fifty ended in another state."}, "notes": ["A learned potential took the relaxation's first steps, and DFT finished it. No distortion of lower symmetry was looked for, except any that an order of spins or orbitals brings, so the crystal may be unstable against one.", "The hull is built from a list of measured and predicted phases of these elements, in the same method. Most of those were relaxed by a learned potential and then loosely by DFT, which in a few left the potential's cell as it was.", "The formation energy leaves out zero-point energy, which matters with so much hydrogen.", "A label such as O1 counts that element's sites, in the structure's order.", "Our list of phases has no other structure of this formula, so none was compared.", "The gap in r²SCAN+rVV10 is typically 20 to 30% too narrow, by our tests."], "values": {"formation_energy_eV_per_atom": -1.535, "energy_above_hull_meV_per_atom": 2, "cohesive_energy_eV_per_atom": 3.7, "band_gap_eV": 6.32, "gap_is_direct": false, "least_direct_gap_eV": 6.39, "density_g_per_cm3": 2.24, "volume_Å3_per_atom": 8.29, "magnetic_order": "none", "dimensions_of_bonding": 1, "is_polar": true, "nearest_neighbours_Å": {"O–H": 0.98, "H–F": 1.52, "Ga–F": 1.87}, "neighbours": {"Ga": "6 F at 1.87 to 1.92 Å [GaF₆ octahedron]", "O1 and O5": "3 H (2 at 0.99 and 1 at 1.20 Å)", "O2": "3 H (1 at 1.00, 1 at 1.01 and 1 at 1.09 Å)", "O3": "2 H at 0.98 Å (107° apart)", "O4": "3 H (2 at 0.98 and 1 at 1.37 Å)", "H1, H2, H3, H4, H8, H9, H10 and H11": "1 O at 0.98 to 1.00 Å, facing 1 F at 1.52 to 1.70 Å (O–H···F 170 to 178°)", "H5": "1 O at 1.01 Å, facing 1 O at 1.59 Å (O–H···O 177°)", "H6": "2 O at 1.09 and 1.37 Å (179° apart)", "H7": "1 O at 0.98 Å, facing 1 O at 1.81 Å (O–H···O 178°)", "H12": "2 O at 1.20 Å (179° apart)", "F1": "2 Ga at 1.90 and 1.92 Å (179° apart)", "F2, F3, F4 and F5": "1 H at 1.52 to 1.57 Å (bonded to another atom) and 1 Ga at 1.87 to 1.88 Å"}, "shortest_distances_of_other_pairs_Å": {"Ga–Ga": 3.82}, "lowest_mixture_of_other_formulas": [{"formula": "GaF3·3H2O", "space_group": "R3m", "share_of_atoms": 0.565, "formation_energy_eV_per_atom": -1.67, "structure_is_by_analogy": true}, {"formula": "(H3O)F", "space_group": "Pnma", "share_of_atoms": 0.435, "formation_energy_eV_per_atom": -1.363, "structure_is_from": "the Materials Project"}], "energy_above_that_mixture_meV_per_atom": 2}, "structure": {"cell": {"a": 7.812, "b": 3.818, "c": 13.468, "beta": 108.34}, "sites": [["Ga", "2a", -0.0009, 0.0123, -0.0009], ["O", "2a", 0.1474, 0.3904, 0.7833], ["O", "2a", 0.4631, 0.3197, 0.167], ["O", "2a", 0.4977, 0.3601, 0.504], ["O", "2a", 0.5264, 0.314, 0.8242], ["O", "2a", 0.8444, 0.3942, 0.2145], ["H", "2a", 0.1669, 0.2294, 0.7304], ["H", "2a", 0.166, 0.2516, 0.8482], ["H", "2a", 0.3406, 0.2122, 0.1508], ["H", "2a", 0.3926, 0.204, 0.4806], ["H", "2a", 0.4759, 0.451, 0.1043], ["H", "2a", 0.4921, 0.4812, 0.2369], ["H", "2a", 0.5146, 0.4329, 0.8864], ["H", "2a", 0.6059, 0.2122, 0.5228], ["H", "2a", 0.6481, 0.2122, 0.8435], ["H", "2a", 0.8295, 0.2518, 0.1507], ["H", "2a", 0.8305, 0.2322, 0.269], ["H", "2a", 0.9958, 0.5051, 0.2488], ["F", "2a", 0.0015, 0.4849, 0.5007], ["F", "2a", 0.163, 0.0213, 0.1359], ["F", "2a", 0.1989, 0.0236, 0.9494], ["F", "2a", 0.8024, 0.018, 0.0507], ["F", "2a", 0.8407, 0.02, 0.8626]], "relaxed_in": "r²SCAN+rVV10", "before_relaxation": {"source": "a guess, made by putting other elements into another crystal's structure, and relaxing or resizing it with learned potentials", "space_group": "Pc", "cell": {"a": 7.899, "b": 3.842, "c": 13.669, "beta": 107.8}, "sites": [["Ga", "2a", 0, 0.0237, 0], ["O", "2a", 0.1454, 0.3847, 0.7801], ["O", "2a", 0.4628, 0.3245, 0.1653], ["O", "2a", 0.4975, 0.3417, 0.5043], ["O", "2a", 0.528, 0.3297, 0.824], ["O", "2a", 0.8496, 0.381, 0.22], ["H", "2a", 0.163, 0.2248, 0.7277], ["H", "2a", 0.1645, 0.249, 0.8443], ["H", "2a", 0.3411, 0.2195, 0.149], ["H", "2a", 0.394, 0.187, 0.482], ["H", "2a", 0.4758, 0.4602, 0.1048], ["H", "2a", 0.493, 0.4774, 0.2355], ["H", "2a", 0.5116, 0.4501, 0.8836], ["H", "2a", 0.6041, 0.1953, 0.5221], ["H", "2a", 0.6481, 0.2292, 0.8455], ["H", "2a", 0.8336, 0.2428, 0.1563], ["H", "2a", 0.8373, 0.2212, 0.2744], ["H", "2a", 0.994, 0.4984, 0.249], ["F", "2a", 0.0016, 0.4748, 0.5016], ["F", "2a", 0.1659, 0.0288, 0.1335], ["F", "2a", 0.1937, 0.032, 0.9471], ["F", "2a", 0.8092, 0.0267, 0.0555], ["F", "2a", 0.8391, 0.027, 0.867]]}}, "notes_on_the_results": {"notes": ["Through its 6 F, Ga shares corners with 2 Ga (Ga–F–Ga 179°). That count leaves out O.", "The strongest bonds, judged by their lengths, form chains and separate H₅O₂ and H₂O groups, and the shortest contact between those is H–F at 1.52 Å. Between atoms other than H it is O–F at 2.52 Å.", "The formation energy is relative to α-Ga, O₂ molecules, H₂ molecules and F₂ molecules.", "The relaxed crystal is itself among the listed phases, one built by analogy with a form of AlO₅H₁₂F₅.", "No moments survive from a start with parallel spins.", "The band gap is indirect, from the zone-boundary point k = (0.5, 0.5, 0) to Γ. The least direct gap lies at Γ. Here k is in the reciprocal axes of the conventional cell."]}, "run_times": {"relaxation_and_ground_state": ["The learned potential PET-MAD, first guess at the structure, which DFT may not use (46 atoms): 24 s on 4 vCPUs (AMD EPYC).", "r²SCAN+rVV10 single point (46 atoms, 24 k-points, spin-polarised): 19 s on 16 vCPUs (Intel Xeon).", "r²SCAN+rVV10 relaxation, 2 runs (46 atoms): 32 s (24 k-points, 10 steps) and 34 s (120 k-points, 2 steps) on 16 vCPUs (Intel Xeon).", "r²SCAN+rVV10 single point with band energies, 2 runs (46 atoms, 24 k-points): 12 s (bands at 69 k-points) and 13 s (bands at 10 k-points) on 16 vCPUs.", "Together these used 31 vCPU-minutes."]}}